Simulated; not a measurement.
{"formula": "GaAs", "crystal": "GaAs", "space_group": "F-43m", "property": "how much a point defect lowers the lattice thermal conductivity", "of": {"defect": "Re on Ga's site", "site": "4a (0, 0, 0)", "charge": 0, "unpaired_electrons": 0, "guest's_distance_from_that_site_in_r²SCAN_Å": 0.01, "masses_amu": {"Re": 186.2, "Ga": 69.7}, "1e20_per_cm3_as_percent_of_the_atoms": 0.23}, "series": ["Defects on Ga's site in GaAs, at a charge of 0, as scatterers of heat", "Re on Ga's site in GaAs, at each charge, as a scatterer of heat", "Re on Ga's site in different crystals, at a charge of 0, as a scatterer of heat"], "method": {"programs": "VASP 6.6.1 for the forces, phono3py 4.13 for three-phonon scattering and the Boltzmann equation, FourPhonon 1.3 for four-phonon scattering, and our own scripts for the sum over the three lowest branches, isotope scattering (by Tamura's formula), relaxations, force constants and T-matrix", "steps": ["The defect's spin and starting structure were taken from a separate search of ours in VASP, among several structures. By that search's energies in r²SCAN, set against HSE06's band edges, this is its stable charge for Fermi levels from 0.27 to 1.36 eV above the valence-band top, in a gap of 1.36 eV.", "It was relaxed in r²SCAN in supercells of 64 and 216 sites, and from r²SCAN's structure in HSE06 and in PBEsol in 64, each at that method's own lattice constants. Since one k-point can distort a defect in the small supercell, r²SCAN relaxed it there with 4 symmetric ones, and the force that one alone then leaves was taken out of the other two methods' relaxations. Its distances and stretching constants are given for the large supercell in r²SCAN, and for the small one in the other two.", "In each of those, force constants were calculated for the guest and its first neighbours, and for any far-moved or spin-bearing atoms and their neighbours, by moves of ±0.02 Å, with symmetry used for equivalent atoms. In r²SCAN's small supercell that was done for the nearest 17 atoms, out to about the second neighbours, and every method takes the outer ones' part from there. HSE06 and PBEsol take the change from the small supercell to the large one from r²SCAN. Further out, to about 11 Å, the change in the force constants comes from the defect's strain and the pure crystal's third-order constants.", "Each phonon's rate of scattering is the T-matrix's, which holds to all orders for one defect in an endless crystal (after Mingo and others, 2010). It's averaged over the defect's orientations, multiplied by the concentration, and added to the phonon's other rates. A rate that is given for a frequency is a weighted mean over the phonons within about 12% of it, each scaled to it as the fourth power (or within about 20% and as the square, for the pure crystal's). So near a sharp resonance it can be far from the rate at that very frequency. Mass and bonds interfere, so their separate parts don't add up to the whole. A resonance here is a frequency at which one scattering channel's phase shift rises through an odd multiple of π/2, where that channel scatters as strongly as it can. It may be sharp or very broad, and is counted only if the shift goes on by at least 0.1π before it falls back. The shifts are found with the crystal's spectrum smoothed over about 0.2% of its highest frequency, so a resonance that needs a sharper feature of that spectrum, such as a flat band's edge, isn't counted. In 200 tests on coarser grids of frequencies and wavevectors, 96% gave the same result within 3%. In the others the lowest resonance moved by up to 60%, or was found on only one grid.", "The pure crystal was relaxed in each method, at 0 K and with no thermal expansion. HSE06's was relaxed in r²SCAN with the hybrid's change in the forces and stress added, as found in a supercell of 64 atoms.", "Its harmonic force constants come from moving each atom by ±0.02 Å, in r²SCAN in a supercell of 216 atoms. HSE06's and PBEsol's are those, plus the method's own difference from r²SCAN in 64 atoms. Each supercell has one k-point, away from Γ, and a cutoff of 420 eV. The host's Ga has its d shell in the PAW core. The dipoles' long-range part has VASP's Born charges in PBEsol, and the electronic permittivity in r²SCAN from our DFT code. It's multiplied by 1.01 in HSE06 and 0.88 in PBEsol, as fitted to their distant force constants.", "Its third- and fourth-order constants were fitted to the forces in small, randomly shaken supercells, in r²SCAN and in PBEsol. HSE06 has no fit of its own. It takes r²SCAN's, with the third order multiplied by 1.03, the ratio of the two methods' cubic forces in one shaken supercell.", "The conductivity is the lattice's alone, with three-phonon, four-phonon and natural isotope scattering, and is a mean over directions unless one is named. Relaxation times were summed over a mesh of 29,791 wavevectors, except in the three lowest branches, which our own script summed over 6,000 distinct ones that crowd towards Γ. There the three- and four-phonon rates are interpolated, with the three-phonon ones near Γ calculated on meshes two and four times as fine. For longer waves than were calculated, both are taken to fall as the square of the frequency. What the full solution of the Boltzmann equation adds to the relaxation times' result was taken from a mesh of 9,261 wavevectors, and the tunnelling between branches was added."], "known_error": "This method missed our pass mark against measurements at 300 K. For 11 impurities that give few free carriers, r²SCAN's added thermal resistivity is typically off by a factor of 1.6, either way, where the mark was 1.5. The worst three are off by 2.5 to 3, and the conductivity itself typically by 22%. Of 21 pairs of their samples that differ clearly, 15 are in the right order. A twelfth impurity gave no result. The change in the force constants is cut off beyond the nearest atoms, in every method alike. Against r²SCAN's own forces for a frozen sound wave, on ten dopants, that put the bonds' part of the scattering off by about 10% in the middle of the acoustic band, and by a typical factor of 1.5 (2.7 at worst) at the lowest frequencies tested, either way. Against published calculations of 12 defects, r²SCAN's added resistivity is within 40% for nine. For three shallow dopants it's about two to four times smaller than theirs, which we haven't explained."}, "results": {"r²SCAN": {"mean_conductivity_at_300_K_W_per_m_K": {"pure": 43.2, "1e17 per cm³": 43.1, "1e18 per cm³": 42.9, "1e19 per cm³": 41.1, "1e20 per cm³": 30.7, "1e21 per cm³": 13.5}, "defects_per_cm3_that_lower_it_by": {"a tenth": 2.3e+19, "half": 3.2e+20}, "with_1e20_defects_per_cm3": {"fall_at_300_K_percent": 29, "added_thermal_resistivity_at_300_K_m_K_per_kW": 9.4, "conductivity_at_300_K_with_part_of_the_scattering_W_per_m_K": {"the change of mass alone": 27.3, "the change of the bonds alone": 37.1}, "other_conductivities_W_per_m_K": {"at 200 K": {"pure": 70.5, "with_defects": 43.7}, "at 400 K": {"pure": 30.7, "with_defects": 23.6}, "at 600 K": {"pure": 19.0, "with_defects": 16.0}, "with boundaries that limit free paths to 20 nm, at 300 K": {"pure": 7.19, "with_defects": 6.22}, "with boundaries that limit free paths to 100 nm, at 300 K": {"pure": 16.6, "with_defects": 12.8}, "with boundaries that limit free paths to 1000 nm, at 300 K": {"pure": 31.2, "with_defects": 21.8}}, "below_which_half_of_the_heat_is_carried_by_relaxation_times_at_300_K": {"frequency_THz": {"pure": 1.8}, "free_path_nm": {"pure": 190}}, "mean_scattering_rates_of_phonons_at_300_K_per_ns": {"0.5 THz": {"by_the_defects": 0.034, "by_their_mass_alone": 0.034, "by_their_bonds_alone": 0.0036, "in_the_pure_crystal": 2.2}, "1 THz": {"by_the_defects": 0.6, "by_their_mass_alone": 0.9, "by_their_bonds_alone": 0.062, "in_the_pure_crystal": 4.8}, "1.5 THz": {"by_the_defects": 4.7, "by_their_mass_alone": 17, "by_their_bonds_alone": 0.76, "in_the_pure_crystal": 9.0}, "2 THz": {"by_the_defects": 21, "by_their_mass_alone": 61, "by_their_bonds_alone": 7.3, "in_the_pure_crystal": 30}, "3 THz": {"by_the_defects": 17, "by_their_mass_alone": 23, "by_their_bonds_alone": 18, "in_the_pure_crystal": 49}, "4 THz": {"by_the_defects": 14, "by_their_mass_alone": 8.2, "by_their_bonds_alone": 2.9, "in_the_pure_crystal": 85}}}, "lowest_resonance": "none up to 4.7 THz, below which over 90% of the pure crystal's heat is carried", "the_guest's_neighbours": [{"to": "4 As", "distance_Å": 2.39, "stretching_constant_eV_per_Å2": 11.0}], "Ga's_neighbours_in_the_pure_crystal": [{"to": "4 As", "distance_Å": 2.46, "stretching_constant_eV_per_Å2": 5.9}], "principal_stiffnesses_against_moving_that_atom_alone_eV_per_Å2": {"Re": [20.8, 20.8, 20.8], "Ga in the pure crystal": [9.6, 9.6, 9.6]}}, "HSE06": {"mean_conductivity_at_300_K_W_per_m_K": {"pure": 46.9, "1e17 per cm³": 46.9, "1e18 per cm³": 46.6, "1e19 per cm³": 44.3, "1e20 per cm³": 32.5, "1e21 per cm³": 14.2}, "defects_per_cm3_that_lower_it_by": {"a tenth": 2e+19, "half": 2.9e+20}, "with_1e20_defects_per_cm3": {"fall_at_300_K_percent": 31, "added_thermal_resistivity_at_300_K_m_K_per_kW": 9.4, "conductivity_at_300_K_with_part_of_the_scattering_W_per_m_K": {"the change of mass alone": 29.2, "the change of the bonds alone": 40.6}, "other_conductivities_W_per_m_K": {"at 200 K": {"pure": 76.5, "with_defects": 46.2}, "at 400 K": {"pure": 33.4, "with_defects": 25.2}, "at 600 K": {"pure": 20.8, "with_defects": 17.1}, "with boundaries that limit free paths to 20 nm, at 300 K": {"pure": 7.42, "with_defects": 6.41}, "with boundaries that limit free paths to 100 nm, at 300 K": {"pure": 17.3, "with_defects": 13.2}, "with boundaries that limit free paths to 1000 nm, at 300 K": {"pure": 33.3, "with_defects": 22.7}}, "below_which_half_of_the_heat_is_carried_by_relaxation_times_at_300_K": {"frequency_THz": {"pure": 1.8}, "free_path_nm": {"pure": 220}}, "mean_scattering_rates_of_phonons_at_300_K_per_ns": {"0.5 THz": {"by_the_defects": 0.032, "by_their_mass_alone": 0.032, "by_their_bonds_alone": 0.0036, "in_the_pure_crystal": 1.9}, "1 THz": {"by_the_defects": 0.6, "by_their_mass_alone": 0.83, "by_their_bonds_alone": 0.065, "in_the_pure_crystal": 4.4}, "1.5 THz": {"by_the_defects": 5.0, "by_their_mass_alone": 15, "by_their_bonds_alone": 0.67, "in_the_pure_crystal": 7.9}, "2 THz": {"by_the_defects": 27, "by_their_mass_alone": 67, "by_their_bonds_alone": 6.0, "in_the_pure_crystal": 27}, "3 THz": {"by_the_defects": 16, "by_their_mass_alone": 23, "by_their_bonds_alone": 16, "in_the_pure_crystal": 50}, "4 THz": {"by_the_defects": 12, "by_their_mass_alone": 7.1, "by_their_bonds_alone": 2.6, "in_the_pure_crystal": 70}}}, "lowest_resonance": "none up to 4.8 THz, below which over 90% of the pure crystal's heat is carried", "the_guest's_neighbours": [{"to": "4 As", "distance_Å": 2.4, "stretching_constant_eV_per_Å2": 11.3}], "Ga's_neighbours_in_the_pure_crystal": [{"to": "4 As", "distance_Å": 2.45, "stretching_constant_eV_per_Å2": 6.1}], "principal_stiffnesses_against_moving_that_atom_alone_eV_per_Å2": {"Re": [21.0, 21.0, 21.0], "Ga in the pure crystal": [10.0, 10.0, 10.0]}}, "PBEsol": {"mean_conductivity_at_300_K_W_per_m_K": {"pure": 36.9, "1e17 per cm³": 36.9, "1e18 per cm³": 36.7, "1e19 per cm³": 34.8, "1e20 per cm³": 25.6, "1e21 per cm³": 12.0}, "defects_per_cm3_that_lower_it_by": {"a tenth": 1.9e+19, "half": 3.1e+20}, "with_1e20_defects_per_cm3": {"fall_at_300_K_percent": 31, "added_thermal_resistivity_at_300_K_m_K_per_kW": 12, "conductivity_at_300_K_with_part_of_the_scattering_W_per_m_K": {"the change of mass alone": 23.9, "the change of the bonds alone": 31.1}, "other_conductivities_W_per_m_K": {"at 200 K": {"pure": 61.0, "with_defects": 36.9}, "at 400 K": {"pure": 26.2, "with_defects": 19.7}, "at 600 K": {"pure": 16.1, "with_defects": 13.2}, "with boundaries that limit free paths to 20 nm, at 300 K": {"pure": 6.14, "with_defects": 5.24}, "with boundaries that limit free paths to 100 nm, at 300 K": {"pure": 13.6, "with_defects": 10.2}, "with boundaries that limit free paths to 1000 nm, at 300 K": {"pure": 25.8, "with_defects": 17.4}}, "below_which_half_of_the_heat_is_carried_by_relaxation_times_at_300_K": {"frequency_THz": {"pure": 1.6}, "free_path_nm": {"pure": 250}}, "mean_scattering_rates_of_phonons_at_300_K_per_ns": {"0.5 THz": {"by_the_defects": 0.043, "by_their_mass_alone": 0.042, "by_their_bonds_alone": 0.006, "in_the_pure_crystal": 1.9}, "1 THz": {"by_the_defects": 0.84, "by_their_mass_alone": 1.3, "by_their_bonds_alone": 0.14, "in_the_pure_crystal": 5.0}, "1.5 THz": {"by_the_defects": 11, "by_their_mass_alone": 40, "by_their_bonds_alone": 2.7, "in_the_pure_crystal": 11}, "2 THz": {"by_the_defects": 31, "by_their_mass_alone": 39, "by_their_bonds_alone": 19, "in_the_pure_crystal": 44}, "3 THz": {"by_the_defects": 27, "by_their_mass_alone": 21, "by_their_bonds_alone": 16, "in_the_pure_crystal": 70}, "4 THz": {"by_the_defects": 21, "by_their_mass_alone": 13, "by_their_bonds_alone": 4.1, "in_the_pure_crystal": 130}}}, "lowest_resonance": "none up to 4.3 THz, below which over 90% of the pure crystal's heat is carried", "the_guest's_neighbours": [{"to": "4 As", "distance_Å": 2.38, "stretching_constant_eV_per_Å2": 11.5}], "Ga's_neighbours_in_the_pure_crystal": [{"to": "4 As", "distance_Å": 2.46, "stretching_constant_eV_per_Å2": 5.9}], "principal_stiffnesses_against_moving_that_atom_alone_eV_per_Å2": {"Re": [21.1, 21.1, 21.1], "Ga in the pure crystal": [9.3, 9.3, 9.3]}}}, "agreement": "At 300 K, 1e20 of these defects per cm³ lower the mean conductivity by 29% in r²SCAN, 31% in HSE06 and 31% in PBEsol. So the methods roughly agree on the added resistivity, whose largest value is 1.28 times the smallest. Beside that of the Ga that it replaces, the guest's mean stiffness is 116% higher in r²SCAN, 110% higher in HSE06 and 125% higher in PBEsol. In every method the change of mass alone scatters more than that of the bonds. None of them has a resonance in the range that was searched.", "structure": {"host": {"cell_in_Å": {"r²SCAN": {"a": 5.672}, "HSE06": {"a": 5.667}, "PBEsol": {"a": 5.683}}, "sites_in_r²SCAN": [["Ga", "4a", 0.0, 0.0, 0.0], ["As", "4c", 0.25, 0.25, 0.25]], "starting_structure": "a measured one from the Crystallography Open Database"}, "the_guest's_place_in_r²SCAN_as_fractions_of_the_cell": [0.001, 0.001, 0.999], "nearby_atoms_in_r²SCAN_in_Å_from_the_guest_with_x_along_a_and_y_in_the_plane_of_a_and_b": [["Re", 0.0, 0.0, 0.0], ["As", 1.38, 1.38, 1.39], ["As", -1.39, 1.38, -1.38], ["As", 1.38, -1.39, -1.38], ["As", -1.38, -1.38, 1.38], ["Ga", 2.83, 2.83, 0.0], ["Ga", -2.84, -2.84, 0.0], ["Ga", -2.84, -0.01, -2.83], ["Ga", 0.0, 2.83, -2.83], ["Ga", 2.83, -0.01, 2.84], ["Ga", 0.0, -2.84, 2.84], ["Ga", 2.83, -2.84, 0.01], ["Ga", -0.01, -2.84, -2.83], ["Ga", 2.83, 0.0, -2.83], ["Ga", -2.84, 2.83, 0.01], ["Ga", -2.84, 0.0, 2.84], ["Ga", -0.01, 2.83, 2.84]]}, "notes": {"on all the methods": ["These values are for this defect alone, spread at random, with no clusters or precipitates. The higher concentrations may be far more than the crystal can dissolve.", "Spin–orbit coupling is left out.", "In r²SCAN, the added resistivity at 1e20 per cm³ changes by 0.93% without the finest mesh of wavevectors, by relaxation times, and by 1.5% if the second neighbours' own force constants come from the strain alone.", "In the small supercell, one k-point leaves a force of up to 0.13 eV/Å in r²SCAN on the structure that was relaxed with several. So the defect feels its periodic images strongly there, and the other methods' differences from r²SCAN are less sure.", "The pure crystal's own force constants and scattering rates were calculated once beforehand, in 113 core-hours, which the runs below leave out."]}, "run_times": ["r²SCAN relaxation in VASP, 3 runs (64 to 216 atoms): 512 to 3,279 s each on 32 vCPUs (AMD EPYC).", "r²SCAN relaxation in VASP (64 atoms): 519 s on 16 vCPUs (AMD EPYC).", "r²SCAN force constants in VASP (64 atoms): 4,042 s on 16 vCPUs (AMD EPYC).", "the change in the force constants, and the supercell's stability, 4 runs: 1 to 2 s each on 4 vCPUs (AMD EPYC, Intel Xeon).", "r²SCAN force constants in VASP, 2 runs (216 atoms): 7,378 to 9,904 s each on 32 vCPUs (AMD EPYC).", "the change in the force constants, matched between the supercells, 3 runs: 1 to 2 s each on 4 vCPUs (Intel Xeon).", "the T-matrix, and the Boltzmann equation in phono3py, 3 runs: 279 to 349 s each on 16 vCPUs (AMD EPYC).", "the scattering's phase shifts, for any resonances, 3 runs: 78 to 96 s each on 16 vCPUs (AMD EPYC, Intel Xeon).", "HSE06 relaxation in VASP (64 atoms): 2,173 s on 16 vCPUs (Intel Xeon).", "HSE06 force constants in VASP (64 atoms): 7,157 s on 16 vCPUs (AMD EPYC).", "PBEsol relaxation in VASP (64 atoms): 242 s on 16 vCPUs (AMD EPYC).", "PBEsol force constants in VASP (64 atoms): 884 s on 16 vCPUs (AMD EPYC)."]}